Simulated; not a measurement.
{"formula": "MnTe", "space_group": "P6_3/mmc", "property": "surface energy and band edges", "of": {"face": "(0 0 0 1)", "termination": "half a plane of Te, with Mn at 1.64 Å beneath it as cut"}, "method": {"name": "r²SCAN+rVV10 on a slab, with HSE06 for the band edges that are marked so", "program": "dft"}, "notes": ["The cut leaves half of one plane on each side, and a face that ends in a whole plane can have very different values.", "The cut breaks 20.5 Mn–Te (2.89 Å) and 6.8 Mn–Mn (3.29 Å) bonds per nm², for the two new faces together.", "The slab is bare and stoichiometric. A learned potential (PET-OMat) chose its cut and starting positions, from which r²SCAN+rVV10 relaxed it, with its middle held.", "The values leave out spin–orbit coupling.", "The remaining notes are on the crystal's structure and ground state.", "A real form can lie above another if it is made at high pressure or temperature. DFT can also misrank two forms, as r²SCAN puts rutile above anatase, and hcp Co above bcc.", "Without a U, the gap in r²SCAN+rVV10 of a compound with moments on an open d shell can be several times too narrow.", "With spin–orbit coupling a gap in r²SCAN+rVV10 is usually too narrow, so it needn't be nearer the real one than the gap without.", "r²SCAN+rVV10 can choose the wrong magnetic order, or give one to a crystal that really has none."], "caution": "Some of these results are doubtful; see the notes after them.", "values": {"surface_energy_J_per_m2": null, "ionisation_energy_eV": null, "electron_affinity_eV": null}, "structure": {"cell": {"a": 4.108, "c": 6.576}, "sites": [["Mn", "2a", 0, 0, 0], ["Te", "2c", "1/3", "2/3", 0.25]], "relaxed_in": "r²SCAN+rVV10", "starting_structure": "a measured one from the Crystallography Open Database", "slab": {"atoms": 32, "thickness_A": 26.3, "surface_cell": {"a": 4.11, "b": 7.12, "gamma": 90.0}}}, "ground_state": {"method": "r²SCAN+rVV10", "program": "dft", "energy_above_hull_meV_per_atom": 12, "magnetic_order": "antiferromagnetic"}, "notes_on_the_results": {"notes": ["The slab, or the cell that it's set against, may not have kept the crystal's state of spins and orbitals, since the slab has under a quarter of that cell's gap. So its figures are unreliable, and none is given as a value.", "The remaining notes are on the crystal's structure and ground state.", "The crystal lies 12 meV per atom above another structure of this formula, one from our own calculations in space group P4/nmm."], "on_the_method": {"known_error": "None applies, since it gives no value."}}, "run_times": {"this_property": ["The learned potential PET-OMat, first guess at the structure, which DFT may not use (4 atoms): 6 s on 4 vCPUs (Intel Xeon).", "The learned potential PET-OMat, screening and relaxations of candidate slabs, 3 runs (at most 96 atoms): from 18 s (1 face) to 2.0 min (13 faces) on 16 vCPUs, summing to 2.7 min.", "r²SCAN+rVV10 relaxation in a fixed cell, 7 runs (spin-polarised, cell with vacuum): from 28 s (16 atoms, 24 k-points, 5 steps) to 2.7 min (40 atoms, 12 k-points, 8 steps) on 16 vCPUs (AMD EPYC), summing to 10 min.", "r²SCAN+rVV10 single point, 10 runs (spin-polarised): from 10 s (8 atoms, 168 k-points) to 3.7 min (56 atoms, 56 k-points, cell with vacuum) on 16 vCPUs (AMD EPYC), summing to 11 min.", "r²SCAN+rVV10 single point, 2 runs (spin-polarised): 17 s (4 atoms, 350 k-points) and 26 s (16 atoms, 12 k-points, cell with vacuum) on 4 vCPUs (AMD EPYC).", "HSE06 single point with band energies (4 atoms, 100 k-points, bands at 5 k-points, spin-polarised): 18 s on 16 vCPUs (AMD EPYC).", "r²SCAN+rVV10 single point with band energies, 2 runs (4 atoms, bands at 1 k-point, spin-polarised): 7 s (100 k-points) and 9 s (245 k-points) on 4 vCPUs (AMD EPYC).", "r²SCAN+rVV10 single point with band energies, 2 runs (bands at 26 k-points, spin-polarised, cell with vacuum): 53 s (24 atoms, 35 k-points) and 2.1 min (32 atoms, 28 k-points) on 16 vCPUs (AMD EPYC).", "HSE06 single point (40 atoms, 10 k-points, spin-polarised, cell with vacuum): 1.8 h on 32 vCPUs (AMD EPYC).", "HSE06 single point, 2 runs (12 k-points, spin-polarised, cell with vacuum): 14 min (16 atoms) and 35 min (24 atoms) on 16 vCPUs (AMD EPYC).", "Together these used 77 vCPU-hours.", "These runs were for 3 cuts of its faces together."]}}